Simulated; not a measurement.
{"formula": "Sr3Ti2VO9", "space_group": "C2/m", "property": "dielectric response", "method": {"name": "r²SCAN+U (U = 1.4 eV on Ti and 1 eV on V) finite displacements for the vibrations and the Born charges, by forces and Berry phases, and HSE06 perturbation theory for the electronic permittivity, at 0 K, in its magnetic order and averaged over that order's domains", "program": "dft", "known_error": "In our tests of this method on magnetic insulators in which HSE06 gave a value, most of them with a U, the electronic permittivity was typically 5% from the measured one (12 crystals, whose mean errors reached 10%), and the static one typically 7% (15, many measured at room temperature, whose mean errors reached 21%)."}, "notes": ["Perturbation theory here doesn't take r²SCAN with spin, so the electronic permittivity is HSE06's, on the same structure.", "The indices and the reflectance, at normal incidence, hold well below the gap and above the vibrations, and the polarisability is by Clausius and Mossotti's relation. A single permittivity is a mean over directions, and the single index and the reflectance follow from the mean electronic permittivity. The principal indices are listed lowest first, and the birefringence is their spread.", "Tensors have x along a and y in the plane of a and b, and a Born tensor is that of the atom at its site's listed position, with a row for each direction of the field. An element's sites are numbered in the structure's order.", "The listed frequencies are harmonic, at Γ and transverse, with each degenerate set given once. Stability away from Γ wasn't calculated.", "The remaining notes are on the crystal's structure and ground state.", "r²SCAN+U can choose the wrong magnetic order, or give one to a crystal that really has none.", "A U can give moments to a compound with one d electron that really has none, as it does the metal SrVO₃, and VO₂, whose ions really pair.", "With a U, an order of the d orbitals can distort a crystal far more than it really does."], "caution": "Some of these results are doubtful; see the notes after them.", "structure": {"cell": {"a": 9.503, "b": 5.532, "c": 6.745, "beta": 90.78}, "sites": [["Sr", "2a", 0, 0, 0], ["Sr", "4i", 0.3334, 0, 0.334], ["Ti", "4i", 0.3347, 0, 0.8319], ["V", "2c", 0, 0, 0.5], ["O", "2b", 0, 0.5, 0], ["O", "4e", 0.25, 0.25, 0], ["O", "4i", 0.1558, 0, 0.6672], ["O", "8j", 0.089, 0.2518, 0.3361]], "relaxed_in": "r²SCAN+U (U = 1.4 eV on Ti and 1 eV on V)", "starting_structure": "a calculated one from the Alexandria database"}, "values": {"static_permittivity": null, "electronic_permittivity": 5.25, "ionic_permittivity": null, "refractive_index": 2.29, "principal_refractive_indices": [2.279, 2.281, 2.313], "birefringence": 0.034, "reflectance_below_the_gap": 0.154, "electronic_polarisability_Å3_per_formula_unit": 24.8, "static_permittivity_tensor": null, "electronic_permittivity_tensor": [[5.27, 0, 0.08], [0, 5.2, 0], [0.08, 0, 5.27]], "born_charges_e": [{"site": "Sr1", "mean": 2.54, "tensor": [[2.44, 0, 0.2], [0, 2.56, 0], [-0.11, 0, 2.64]]}, {"site": "Sr2", "mean": 2.53, "tensor": [[2.59, 0, -0.06], [0, 2.5, 0], [0.08, 0, 2.49]]}, {"site": "Ti", "mean": 7.04, "tensor": [[6.93, 0, -0.03], [0, 7.04, 0], [0.05, 0, 7.16]]}, {"site": "V", "mean": 6.4, "tensor": [[7.02, 0, 0.94], [0, 5.85, 0], [0.84, 0, 6.34]]}, {"site": "O1", "mean": -3.14, "tensor": [[-4.28, 0, -1.78], [0, -1.89, 0], [-1.84, 0, -3.26]]}, {"site": "O2", "mean": -3.22, "tensor": [[-2.66, 1.05, 0.77], [1.01, -3.7, -1.43], [0.81, -1.56, -3.3]]}, {"site": "O3", "mean": -3.25, "tensor": [[-4.51, 0, -1.86], [0, -1.95, 0], [-1.83, 0, -3.29]]}, {"site": "O4", "mean": -3.0, "tensor": [[-2.47, -1.02, 0.75], [-1.04, -3.58, 1.47], [0.72, 1.4, -2.96]]}], "infrared_active_frequencies_cm-1": [64, 107, 113, 121, 125, 139, 139, 143, 154, 165, 187, 195, 254, 277, 284, 349, 361, 375, 414, 430, 470, 513, 515, 540, 544, 559, 829], "permittivity_that_each_adds": null, "other_optical_frequencies_cm-1": [118, 125, 125, 141, 149, 158, 359, 366, 377, 410, 422, 472, 527, 540, 815], "highest_polar_longitudinal_frequency_cm-1": 836}, "ground_state": {"method": "r²SCAN+U", "program": "dft", "energy_above_hull_meV_per_atom": 3, "magnetic_order": "antiferromagnetic"}, "notes_on_the_results": {"notes": ["The static permittivity is too unsure to count as a result. It rests on a soft polar vibration, at about 64 cm⁻¹, which may need a finer k-mesh than this calculation has. As calculated, the static permittivity would be 135 along b, and from 107 to 567 in the plane of a and c, with a mean of 270. The polar vibrations' mean frequency, weighted by what each adds and taken over inverse squares, is only roughly 73 cm⁻¹.", "The lowest optical vibration's kinetic energy is 68% O, 16% Ti and 15% Sr, and the highest one's 96% O.", "Where the gap without exact exchange is narrow or closed, as it is here, HSE06's electronic permittivity can be far off.", "The structure's symmetry forbids piezoelectricity.", "For comparison, the crystal was relaxed again and calculated wholly in PBEsol, with a U of 2.4 eV on V. Its volume there is 1.5% smaller. Its gap on the k-mesh is then 0.53 eV. That gives a mean electronic permittivity of 6.71 and no firm static one, with the lowest vibration at 37 cm⁻¹. That relaxation, and any run in PBEsol with phonons or Berry phases, count in this record's times, but not in its values.", "The remaining notes are on the crystal's structure and ground state.", "The crystal's relaxation began in space group P-3m1 with 15 atoms in the primitive cell, and didn't keep that symmetry."]}, "run_times": {"this_property": ["r²SCAN+U finite-difference Γ-point phonons with their ground state (30 atoms, 120 k-points, spin-polarised): 36 min on 16 vCPUs (AMD EPYC).", "r²SCAN+U single point with Berry-phase polarisation, 46 runs (30 atoms, 175 k-points, spin-polarised): 70 s to 4.8 min each on 16 vCPUs, summing to 2.0 h.", "HSE06 single point (30 atoms, 24 k-points, spin-polarised): 9.9 min on 16 vCPUs (Intel Xeon).", "HSE06 DFPT permittivity and Born charges with their ground state (30 atoms, 24 k-points, further k-points of its own for the field's response, spin-polarised): 43 min on 32 vCPUs (Intel Xeon).", "PBEsol+U single point, 3 runs (30 atoms, spin-polarised): from 12 s (36 k-points) to 35 s (144 k-points) on 16 vCPUs (AMD EPYC), summing to 68 s.", "PBEsol+U search for the lowest filling of the orbitals (30 atoms, 8 k-points, spin-polarised, light settings): 91 s on 4 vCPUs (AMD EPYC).", "PBEsol+U relaxation, 2 runs (30 atoms, spin-polarised): 37 s (120 k-points, 2 steps) and 51 s (64 k-points, 9 steps) on 16 vCPUs (AMD EPYC).", "PBEsol+U single point with band energies, 3 runs (30 atoms, 120 k-points, spin-polarised): from 33 s (bands at 15 k-points) to 84 s (bands at 217 k-points) on 16 vCPUs (AMD EPYC), summing to 2.8 min.", "PBEsol+U DFPT Γ-point phonons, permittivity and Born charges with their ground state (30 atoms, 120 k-points, further k-points of its own for the field's response, spin-polarised): 16 min on 16 vCPUs (AMD EPYC).", "Together these used 73 vCPU-hours."]}}